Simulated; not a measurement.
{"formula": "Ce2TiReN6", "space_group": "P2_1/c", "property": "electric field gradients and quadrupole couplings", "method": {"name": "r²SCAN", "program": "dft", "known_error": "In our tests on 74 crystals, 83 quadrupole couplings of various elements lay typically 10% from the measured ones, and within 25% four times in five, though small ones can be far off."}, "notes": ["The gradients are for atoms at rest. Vzz is the tensor's principal value of largest size. A coupling is the size of eQVzz/h, for the isotope's tabulated quadrupole moment Q (Stone, IAEA, INDC(NDS)-0833, 2021). A site's number counts its element's sites in the structure's order. The gradients are calculated with harder PAW data than usual, which can change the gradients at elements other than Re by about a tenth.", "Spin–orbit coupling is left out, which can move the gradients at and beside Ce and Re. In our tests it moved some heavy elements' by next to nothing, and Bi's in Bi₂Se₃ by over half.", "The remaining notes are on the crystal's structure and ground state.", "r²SCAN leaves the 4f electron of trivalent Ce at the Fermi level, which can make an insulator a metal. A partly filled 4f shell has several states in r²SCAN, and a calculation can end in one that is up to 0.1 eV per atom above the lowest."], "caution": "Some of these results are doubtful; see the notes after them.", "structure": {"cell": {"a": 5.47, "b": 5.571, "c": 9.499, "beta": 125.05}, "sites": [["Ce", "4e", 0.2543, 0.0489, 0.7491], ["Ti", "2a", 0, 0, 0], ["Re", "2d", 0.5, 0, 0.5], ["N", "4e", 0.1712, 0.0196, 0.2529], ["N", "4e", 0.2449, 0.6959, 0.0418], ["N", "4e", 0.3481, 0.2036, 0.0438]], "relaxed_in": "r²SCAN", "starting_structure": "a calculated one from the Alexandria database"}, "values": {"sites": {"Ce": {"Vzz_1e21_V_per_m2": null}, "Ti": {"Vzz_1e21_V_per_m2": -1.48, "asymmetry": 0.59, "isotope": "49Ti", "quadrupole_coupling_size_MHz": 8.84, "highest_NQR_line_MHz": 1.83}, "Re": {"Vzz_1e21_V_per_m2": -8.71, "asymmetry": 0.24, "Vzz_axis": "at 44° to its shortest bond (to N)", "isotope": "187Re", "quadrupole_coupling_size_MHz": 408, "highest_NQR_line_MHz": 121}, "N1": {"Vzz_1e21_V_per_m2": -1.45, "asymmetry": 0.71, "isotope": "14N", "quadrupole_coupling_size_MHz": 0.719, "highest_NQR_line_MHz": 0.667}, "N2": {"Vzz_1e21_V_per_m2": 1.85, "asymmetry": 0.77, "isotope": "14N", "quadrupole_coupling_size_MHz": 0.915, "highest_NQR_line_MHz": 0.863}, "N3": {"Vzz_1e21_V_per_m2": 1.71, "asymmetry": 0.66, "isotope": "14N", "quadrupole_coupling_size_MHz": 0.843, "highest_NQR_line_MHz": 0.772}}}, "ground_state": {"method": "r²SCAN", "program": "dft", "energy_above_hull_meV_per_atom": 55, "magnetic_order": "none"}, "notes_on_the_results": {"notes": ["In 10²¹ V/m², Vzz comes out as −10.5 (asymmetry 0.92) at Ce. That isn't given as a value, since the f shell may be partly filled, and this calculation can't be relied on for which of its orbitals are filled.", "By Löwdin's projections, Re's d orbitals hold 4.98 electrons, and dxy + dx²−y² − (dxz + dyz)/2 − dz² is −0.09, with z along the axis of Vzz. These counts move charge from anions to cations, so they compare only between sites with like neighbours, and to about 0.03 electron. A positive imbalance makes Vzz more positive, but uneven p orbitals, which aren't counted, often outweigh it.", "At Ti, N1, N2 and N3, a coarser mesh of k-points may change the gradient by up to a quarter, or by 0.04 × 10²¹ V/m² where it is small.", "Where the asymmetry is near 1, Vzz's sign and axis say little."]}, "run_times": {"this_property": ["r²SCAN single point with electric field gradients, 2 runs (20 atoms, 800 eV cutoff): 45 s (378 k-points) and 4.3 min (768 k-points) on 16 vCPUs.", "r²SCAN single point (20 atoms, 378 k-points): 55 s on 16 vCPUs (Intel Xeon).", "Together these used 95 vCPU-minutes."]}}